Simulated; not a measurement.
{"material": "amorphous Ga₀.₉La₀.₁O₁.₂₉N₀.₁₄ on 4H-SiC", "family": "amorphous insulators on GaN and silicon carbide", "design": {"channel": "4H-SiC", "host": "Ga", "guest": "La", "share": 0.1, "nitrogen": 0.1}, "what": "one cell of amorphous Ga₀.₉La₀.₁O₁.₂₉N₀.₁₄", "formula": "Ga44La5N7O63", "method": "Quenched from the melt with the learned potential PET-MAD, which also gave the vibrations, and relaxed with its cell in r²SCAN (our DFT code). The gap with vibrations is from one snapshot, so its difference from the gap at rest is noisy. A gap is at Γ. It passes over one filled level for every 20 anions, and up to as many empty ones that are spread over fewer than ten atoms. The optical permittivity is from r²SCAN in VASP.", "check_against_measurements": {"summary": "Barriers for holes were compared with 18 photoemission values from three groups, mostly of simple oxides on GaN. A change of insulator within one group's values was 0.63 eV off, against 1.03 eV for predicting no change, but among the metal oxides alone it was hardly better than predicting no change. Barriers for electrons failed the same check (1.6 eV off, no better than no change), and oxynitrides, the interface's own dipole and the other properties are unchecked.", "properties": {"barrier for holes": {"bar": "missed, with an error in a change of 0.63 eV, where 0.5 was allowed and predicting no change gives 1.03", "least_change_taken_as_resolved": "0.65 eV"}}, "failed": {"barrier for electrons": "an error in a change of 1.63 eV, against a bar of 0.50 and 1.60 for predicting no change"}}, "known_limit": "Against 12 measured cases on GaN and SiC, ten of this method's conduction edges were within about 0.8 eV, as often high as low. MgO's was about 3 eV too low, and that of an oxide of Al and Ti 1.5 eV too high. So a change in the barrier for electrons between insulators was no better than predicting none.", "caveats": ["By our own rule, a cell is partly crystallised if its cations' strongest Bragg peak is over half a perfect crystal's. Glassy ones have 0.15 to 0.4 of it, and some lie between.", "The hybrid's gaps of these glasses can miss those of real films by about 2 eV either way. Silica's is 9.9 eV against a measured 8.9 (Afanas'ev and Stesmans, 2000), and MgO's barriers on GaN are 2.3 eV for holes and 0.1 for electrons, against a measured 1.2 and 2.8 (Supardan and colleagues, 2019)."], "quench_ps": 15.3, "partly_crystallised": false, "density_g_cm3": 5.365, "optical_permittivity_zz": 3.728, "gap_ev": {"r2scan": 2.752, "hse06": 3.845, "dielectric_dependent_pbe0": 4.744, "dielectric_dependent_pbe0_with_vibrations": 4.567}, "cations": {"Ga": {"anions_around": 4.409, "median_bond_angstrom": 1.898}, "La": {"anions_around": 6.8, "median_bond_angstrom": 2.46}}, "largest_force_left_ev_angstrom": 0.063, "structure_from_learned_potential": {"lattice_angstrom": [[11.444, 0.0, 0.0], [0.0, 11.444, 0.0], [0.0, 0.0, 11.444]], "sites_fractional": [["O", 0.2072, 0.8543, 0.5901], ["O", 0.9317, 0.5995, 0.3474], ["La", 0.0057, 0.652, 0.8372], ["O", 0.7391, 0.2212, 0.575], ["Ga", 0.4059, 0.775, 0.2063], ["Ga", 0.7468, 0.1551, 0.0041], ["Ga", 0.9075, 0.7932, 0.0779], ["Ga", 0.4298, 0.2914, 0.3452], ["O", 0.4137, 0.0104, 0.5094], ["La", 0.7625, 0.8783, 0.3483], ["O", 0.9486, 0.0162, 0.2741], ["Ga", 0.565, 0.1818, 0.7884], ["Ga", 0.8527, 0.1235, 0.6397], ["O", 0.3418, 0.4264, 0.6429], ["Ga", 0.809, 0.3384, 0.4844], ["Ga", 0.2294, 0.1762, 0.0537], ["Ga", 0.5056, 0.1128, 0.0776], ["O", 0.1409, 0.5937, 0.2124], ["O", 0.4623, 0.5008, 0.4697], ["Ga", 0.2375, 0.6958, 0.5958], ["O", 0.8173, 0.2695, 0.3396], ["Ga", 0.4889, 0.0061, 0.3239], ["O", 0.3802, 0.135, 0.3224], ["Ga", 0.0479, 0.1598, 0.8468], ["O", 0.6659, 0.6243, 0.9695], ["O", 0.9408, 0.221, 0.7364], ["Ga", 0.2284, 0.61, 0.0797], ["La", 0.0198, 0.2197, 0.3198], ["O", 0.8831, 0.6519, 0.5778], ["O", 0.1541, 0.0604, 0.4312], ["O", 0.2077, 0.6275, 0.7359], ["O", 0.1341, 0.3773, 0.7524], ["O", 0.3183, 0.397, 0.8693], ["Ga", 0.9812, 0.3745, 0.7017], ["O", 0.5104, 0.0594, 0.9205], ["O", 0.7773, 0.3888, 0.0345], ["O", 0.3675, 0.5341, 0.0766], ["O", 0.6345, 0.5918, 0.6777], ["O", 0.9117, 0.6228, 0.0849], ["Ga", 0.3658, 0.9003, 0.6122], ["Ga", 0.2771, 0.2828, 0.7339], ["Ga", 0.598, 0.1379, 0.5254], ["La", 0.7049, 0.4447, 0.8427], ["Ga", 0.0966, 0.1052, 0.5797], ["N", 0.6362, 0.0667, 0.3798], ["O", 0.0401, 0.8829, 0.1046], ["O", 0.5129, 0.7218, 0.1024], ["O", 0.7109, 0.465, 0.4879], ["Ga", 0.3506, 0.0591, 0.8636], ["N", 0.6417, 0.1951, 0.1231], ["Ga", 0.5223, 0.6977, 0.7199], ["Ga", 0.7223, 0.6297, 0.5485], ["Ga", 0.2926, 0.4681, 0.4808], ["O", 0.4486, 0.6136, 0.842], ["O", 0.4026, 0.1828, 0.7663], ["O", 0.5883, 0.831, 0.7828], ["O", 0.2146, 0.343, 0.0654], ["O", 0.2074, 0.1841, 0.8752], ["Ga", 0.194, 0.6785, 0.339], ["Ga", 0.8972, 0.8282, 0.602], ["O", 0.0115, 0.3051, 0.9379], ["Ga", 0.3748, 0.3767, 0.0274], ["O", 0.173, 0.8324, 0.3267], ["Ga", 0.6773, 0.2009, 0.2869], ["O", 0.5732, 0.3423, 0.7213], ["O", 0.2749, 0.0152, 0.0075], ["O", 0.0175, 0.7977, 0.7005], ["O", 0.4983, 0.9743, 0.1589], ["O", 0.3879, 0.2192, 0.0745], ["Ga", 0.676, 0.9203, 0.6838], ["O", 0.9564, 0.4032, 0.5366], ["N", 0.5714, 0.345, 0.2894], ["O", 0.4829, 0.254, 0.5075], ["Ga", 0.3225, 0.5302, 0.7807], ["Ga", 0.4713, 0.7052, 0.4381], ["O", 0.5945, 0.0623, 0.6691], ["O", 0.8777, 0.7998, 0.9166], ["Ga", 0.1478, 0.3932, 0.9258], ["O", 0.7011, 0.2238, 0.8651], ["O", 0.1431, 0.8159, 0.8886], ["N", 0.8344, 0.9701, 0.7029], ["O", 0.3193, 0.9387, 0.7629], ["O", 0.5366, 0.4191, 0.0045], ["Ga", 0.74, 0.6388, 0.1169], ["Ga", 0.9854, 0.5467, 0.2092], ["O", 0.6763, 0.5228, 0.2047], ["Ga", 0.9894, 0.0436, 0.1108], ["Ga", 0.3068, 0.1247, 0.4688], ["Ga", 0.504, 0.396, 0.5923], ["Ga", 0.6375, 0.3723, 0.1269], ["O", 0.0855, 0.039, 0.7226], ["N", 0.4145, 0.7371, 0.5927], ["O", 0.6268, 0.6587, 0.4106], ["Ga", 0.506, 0.59, 0.0039], ["Ga", 0.8792, 0.9513, 0.8626], ["O", 0.3588, 0.6615, 0.3221], ["O", 0.939, 0.8762, 0.4553], ["Ga", 0.15, 0.8902, 0.7457], ["O", 0.8957, 0.4828, 0.7772], ["N", 0.1698, 0.5891, 0.4826], ["O", 0.7603, 0.0007, 0.9636], ["O", 0.2818, 0.3436, 0.3831], ["O", 0.9907, 0.3884, 0.1941], ["Ga", 0.6136, 0.4954, 0.3563], ["Ga", 0.1869, 0.8808, 0.025], ["O", 0.1391, 0.5529, 0.9603], ["O", 0.2281, 0.202, 0.5919], ["O", 0.2764, 0.7676, 0.1014], ["Ga", 0.9905, 0.5637, 0.4889], ["O", 0.7236, 0.8166, 0.5614], ["O", 0.8824, 0.1713, 0.0997], ["Ga", 0.0612, 0.9332, 0.3651], ["Ga", 0.9198, 0.3269, 0.0663], ["La", 0.6177, 0.8615, 0.9953], ["O", 0.9569, 0.1455, 0.5155], ["O", 0.9945, 0.0387, 0.9377], ["O", 0.1174, 0.1323, 0.157], ["O", 0.4824, 0.8432, 0.3382], ["N", 0.7638, 0.7996, 0.1575]]}, "structure_after_r2scan": {"lattice_angstrom": [[11.528, -0.049, -0.208], [-0.049, 11.255, -0.058], [-0.208, -0.058, 11.618]], "sites_fractional": [["O", 0.2007, 0.8579, 0.5878], ["O", 0.9362, 0.5928, 0.3415], ["La", 0.013, 0.6519, 0.8317], ["O", 0.7474, 0.226, 0.5813], ["Ga", 0.4177, 0.7981, 0.2003], ["Ga", 0.738, 0.1466, 0.0099], ["Ga", 0.9101, 0.7903, 0.0746], ["Ga", 0.4361, 0.3026, 0.3561], ["O", 0.3975, 0.0174, 0.5025], ["La", 0.7359, 0.8647, 0.3459], ["O", 0.9547, 0.0199, 0.2678], ["Ga", 0.564, 0.1913, 0.7757], ["Ga", 0.8602, 0.1215, 0.6384], ["O", 0.3486, 0.4328, 0.649], ["Ga", 0.8189, 0.3348, 0.4859], ["Ga", 0.2293, 0.1778, 0.0505], ["Ga", 0.4945, 0.0926, 0.0945], ["O", 0.1481, 0.5908, 0.2103], ["O", 0.4456, 0.5124, 0.466], ["Ga", 0.2384, 0.6981, 0.5923], ["O", 0.815, 0.2673, 0.3415], ["Ga", 0.4776, 0.0058, 0.3521], ["O", 0.3836, 0.1466, 0.3279], ["Ga", 0.0434, 0.1636, 0.8468], ["O", 0.6678, 0.6169, 0.9708], ["O", 0.9358, 0.2267, 0.7402], ["Ga", 0.2357, 0.6114, 0.0826], ["La", 0.0154, 0.2162, 0.316], ["O", 0.8823, 0.6517, 0.5677], ["O", 0.1489, 0.0699, 0.4334], ["O", 0.21, 0.6349, 0.7319], ["O", 0.132, 0.389, 0.7545], ["O", 0.3209, 0.3994, 0.8699], ["Ga", 0.9805, 0.3802, 0.7015], ["O", 0.506, 0.014, 0.9524], ["O", 0.7728, 0.3735, 0.0356], ["O", 0.3733, 0.5349, 0.0757], ["O", 0.6115, 0.5758, 0.6552], ["O", 0.9166, 0.6173, 0.0818], ["Ga", 0.3592, 0.9057, 0.6061], ["Ga", 0.2794, 0.2787, 0.749], ["Ga", 0.6065, 0.1529, 0.5274], ["La", 0.7101, 0.4373, 0.8492], ["Ga", 0.101, 0.1108, 0.5825], ["N", 0.6316, 0.0699, 0.3887], ["O", 0.0421, 0.882, 0.0977], ["O", 0.5174, 0.7286, 0.0992], ["O", 0.7185, 0.4609, 0.4845], ["Ga", 0.3656, 0.0389, 0.8739], ["N", 0.636, 0.1776, 0.1297], ["Ga", 0.5142, 0.6951, 0.711], ["Ga", 0.7214, 0.625, 0.5463], ["Ga", 0.2877, 0.4649, 0.4946], ["O", 0.452, 0.6179, 0.84], ["O", 0.407, 0.1772, 0.7955], ["O", 0.5959, 0.8238, 0.7704], ["O", 0.2211, 0.3472, 0.065], ["O", 0.1974, 0.2012, 0.8764], ["Ga", 0.1991, 0.6812, 0.3363], ["Ga", 0.8935, 0.8293, 0.5974], ["O", 0.0072, 0.3128, 0.9391], ["Ga", 0.3787, 0.3736, 0.0264], ["O", 0.1566, 0.832, 0.3311], ["Ga", 0.6731, 0.197, 0.291], ["O", 0.5739, 0.3467, 0.7225], ["O", 0.2661, 0.0181, 0.9979], ["O", 0.0142, 0.7994, 0.6972], ["O", 0.4554, 0.9665, 0.1895], ["O", 0.3901, 0.2119, 0.0682], ["Ga", 0.674, 0.9218, 0.6753], ["O", 0.9624, 0.4062, 0.5377], ["N", 0.5702, 0.3472, 0.2841], ["O", 0.5007, 0.2766, 0.5104], ["Ga", 0.3202, 0.5337, 0.7822], ["Ga", 0.4706, 0.6955, 0.4348], ["O", 0.5898, 0.0659, 0.6634], ["O", 0.8774, 0.7946, 0.9134], ["Ga", 0.1487, 0.3931, 0.9262], ["O", 0.6878, 0.2174, 0.8739], ["O", 0.1438, 0.8193, 0.8827], ["N", 0.8318, 0.9693, 0.6998], ["O", 0.3214, 0.9363, 0.7582], ["O", 0.5375, 0.4161, 0.0049], ["Ga", 0.7502, 0.6317, 0.1155], ["Ga", 0.9936, 0.545, 0.2068], ["O", 0.6925, 0.5136, 0.2002], ["Ga", 0.9923, 0.0431, 0.1064], ["Ga", 0.2972, 0.1473, 0.4622], ["Ga", 0.5139, 0.4254, 0.5969], ["Ga", 0.6352, 0.3619, 0.1252], ["O", 0.0835, 0.043, 0.7217], ["N", 0.4103, 0.7413, 0.5855], ["O", 0.6288, 0.6492, 0.4048], ["Ga", 0.5071, 0.5903, 0.0049], ["Ga", 0.8792, 0.9492, 0.8587], ["O", 0.3588, 0.6863, 0.3115], ["O", 0.9228, 0.8854, 0.4537], ["Ga", 0.1494, 0.8924, 0.7418], ["O", 0.8877, 0.4869, 0.7705], ["N", 0.1709, 0.5897, 0.478], ["O", 0.762, 0.9955, 0.9568], ["O", 0.2816, 0.3287, 0.4055], ["O", 0.9915, 0.3841, 0.1938], ["Ga", 0.6351, 0.4916, 0.3453], ["Ga", 0.1853, 0.8795, 0.0219], ["O", 0.1453, 0.5579, 0.9591], ["O", 0.2359, 0.202, 0.6059], ["O", 0.2785, 0.7723, 0.1001], ["Ga", 0.9937, 0.5661, 0.4842], ["O", 0.7188, 0.808, 0.5617], ["O", 0.8801, 0.1658, 0.098], ["Ga", 0.0492, 0.9335, 0.3701], ["Ga", 0.9201, 0.3221, 0.0652], ["La", 0.632, 0.8437, 0.9762], ["O", 0.9599, 0.1537, 0.52], ["O", 0.9933, 0.0407, 0.9344], ["O", 0.1182, 0.1376, 0.1506], ["O", 0.5151, 0.8409, 0.3563], ["N", 0.7707, 0.7958, 0.1542]]}, "run_times": ["r²SCAN and HSE06 on the channel's crystal in our DFT code (8 atoms): 8 s on 16 vCPUs (Intel Xeon).", "melt, quench and vibrations of the glass with PET-MAD, 6 runs (119 atoms): 1,901 to 2,742 s each on 4 vCPUs (AMD EPYC).", "r²SCAN relaxation of the glass in our DFT code, 6 runs (119 atoms): 201 to 682 s each on 16 vCPUs (AMD EPYC, Intel Xeon).", "levels of the glass in our DFT code, once with HSE06 and twice with dielectric-dependent PBE0, 6 runs (119 atoms): 408 to 1,055 s each on 16 vCPUs (AMD EPYC, Intel Xeon).", "melt and quench of the insulator on the channel with PET-MAD, 10 runs (296 atoms): 1,082 to 1,491 s each on 16 vCPUs (AMD EPYC).", "r²SCAN relaxation of the stack in our DFT code, 10 runs (392 atoms): 239 to 1,221 s each on 16 vCPUs (AMD EPYC, Intel Xeon)."]}